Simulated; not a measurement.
{"formula": "Pt4AlSi3", "space_group": "Pm", "property": "electric field gradients and quadrupole couplings", "method": {"name": "r²SCAN", "program": "dft", "known_error": "These runs use's own PAW data, which differ from the ground state's."}, "notes": ["The gradients are for atoms at rest. Vzz is the tensor's principal value of largest size. A coupling is the size of eQVzz/h, for the isotope's tabulated quadrupole moment Q (Stone, IAEA, INDC(NDS)-0833, 2021). A site's number counts its element's sites in the structure's order.", "Spin–orbit coupling is left out, which can move the gradients at and beside Pt. In our tests it moved some heavy elements' by next to nothing, and Bi's in Bi₂Se₃ by over half."], "caution": "Some of these results are doubtful; see the notes after them.", "structure": {"cell": {"a": 5.579, "b": 3.603, "c": 6.026, "beta": 90.29}, "sites": [["Pt", "1a", 0, 0, 0], ["Pt", "1a", 0.4956, 0, 0.9005], ["Pt", "1b", -0.0022, 0.5, 0.3807], ["Pt", "1b", 0.4891, 0.5, 0.5045], ["Al", "1a", 0.8147, 0, 0.61], ["Si", "1a", 0.316, 0, 0.281], ["Si", "1b", 0.1676, 0.5, 0.7726], ["Si", "1b", 0.6761, 0.5, 0.1161]], "relaxed_in": "r²SCAN", "starting_structure": "a guess, made by putting other elements into another crystal's structure, and relaxing or resizing it with learned potentials"}, "values": {"sites": {"Pt1": {"Vzz_1e21_V_per_m2": 9.93, "asymmetry": 0.8, "Vzz_axis": "along b"}, "Pt2": {"Vzz_1e21_V_per_m2": 10.4, "asymmetry": 0.4, "Vzz_axis": "along b"}, "Pt3": {"Vzz_1e21_V_per_m2": -7.7, "asymmetry": 0.54, "Vzz_axis": "at 54° to its shortest bond (to Si)"}, "Pt4": {"Vzz_1e21_V_per_m2": 8.05, "asymmetry": 0.39, "Vzz_axis": "along b"}, "Al": {"Vzz_1e21_V_per_m2": -1.68, "asymmetry": 0.82, "isotope": "27Al", "quadrupole_coupling_size_MHz": 5.95, "highest_NQR_line_MHz": 1.62}, "Si1": {"Vzz_1e21_V_per_m2": -2.83, "asymmetry": 0.69}, "Si2": {"Vzz_1e21_V_per_m2": -2.56, "asymmetry": 0.56}, "Si3": {"Vzz_1e21_V_per_m2": -3.45, "asymmetry": 0.88}}}, "ground_state": {"method": "r²SCAN", "program": "dft", "energy_above_hull_meV_per_atom": 0, "magnetic_order": "none"}, "notes_on_the_results": {"notes": ["By Löwdin's projections in the DFT code, Pt1's d orbitals hold 8.95 electrons, and dxy + dx²−y² − (dxz + dyz)/2 − dz² is −0.02, with z along the axis of Vzz; Pt2's d orbitals hold 8.95 electrons, and dxy + dx²−y² − (dxz + dyz)/2 − dz² is −0.02, with z along the axis of Vzz; Pt4's d orbitals hold 8.96 electrons, and dxy + dx²−y² − (dxz + dyz)/2 − dz² is −0.04, with z along the axis of Vzz. These counts move charge from anions to cations, so they compare only between sites with like neighbours, and to about 0.03 electron. A positive imbalance makes Vzz more positive, but uneven p orbitals, which aren't counted, often outweigh it.", "The gradient at Pt1, Pt2, Pt3 and Pt4 is what is left of large parts that cancel.", "At Al, Si1, Si2 and Si3, a coarser mesh of k-points may change the gradient by up to a quarter, or by 0.04 × 10²¹ V/m² where it is small.", "We haven't compared a gradient at Pt1, Pt2, Pt3 and Pt4 with measurement, so the known error doesn't cover it.", "Where the asymmetry is near 1, Vzz's sign and axis say little."]}, "run_times": {"this_property": ["r²SCAN single point with electric field gradients (8 atoms, 3,200 k-points): 1.7 min on 16 vCPUs (Intel Xeon).", "r²SCAN single point with electric field gradients on a coarser k-mesh as a check (8 atoms, 1,512 k-points): 2.9 min on 4 vCPUs (Intel Xeon).", "r²SCAN single point (8 atoms, 672 k-points): 16 s on 16 vCPUs (AMD EPYC).", "Together these used 42 vCPU-minutes."]}}